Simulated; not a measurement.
{"formula": "La6Os2PtBr3", "space_group": "C2/m", "property": "optical response and colour of a metal", "method": {"name": "r²SCAN+rVV10", "program": "dft", "known_error": "In our tests on 21 metals, its reflectance near 633 nm missed the measured one by 4 percentage points in the median, but by 19 to 28 in copper, TiN and AuAl₂, and in an earlier test by 38 in VN."}, "notes": ["The spectrum is that of independent particles, without local fields or spin–orbit coupling. The free electrons' damping isn't calculated, but taken as 0.1 eV. The transitions between bands are smeared by 0.1 eV, and their lifetimes, which would smooth peaks and dips, are left out.", "A reflectance is a flat surface's at normal incidence, and the colour is that of its mirror reflection in daylight. They and ε are means over polarisations. The film is free-standing and has that mean ε, and the sunlight is AM1.5G. The sphere is far smaller than the wavelength, and a value for a range is a mean over photon energy.", "r²SCAN+rVV10 misplaces the f levels of La, so the transitions from or to them are unreliable.", "The lowest plasmon is taken as the first energy at which ε₁ rises through zero with an ε₂ under 2, or under 5 if that zero is sharp. The strongest peak of energy loss can lie far higher. Over 8 eV ε₁ often grazes zero, so the plasmon can be many eV wide, and another zero could have counted. Its energy hasn't been tested against measurement."], "structure": {"cell": {"a": 7.234, "b": 12.536, "c": 8.165, "beta": 107.23}, "sites": [["La", "4i", 0.2795, 0, 0.8014], ["La", "8j", 0.239, 0.1728, 0.1985], ["Os", "4g", 0, 0.3334, 0], ["Pt", "2a", 0, 0, 0], ["Br", "2d", 0, 0.5, 0.5], ["Br", "4h", 0, 0.1672, 0.5]], "relaxed_in": "r²SCAN+rVV10", "starting_structure": "a calculated one from the Alexandria database"}, "values": {"unscreened_plasma_energy_of_free_electrons_eV": 2.56, "least_unscreened_plasma_energy_over_polarisations_eV": 0.85, "polarisation_of_plasmon_and_onset": "in the direction in which the crystal conducts best", "lowest_plasmon_eV": 10.81, "interband_onset_eV": null, "reflectance_percent": {"450 nm": 37, "550 nm": 32, "633 nm": 35, "650 nm": 35}, "permittivity_at_633_nm": {"ε1": 8.1, "ε2": 9.6}, "interband_ε2": {"0.5 eV": 22, "0.75 eV": 21, "1 eV": 11, "1.25 eV": 5.2, "1.5 eV": 6.4, "2 eV": 9.3, "3 eV": 12, "5 eV": 7.1}, "colour_CIELAB": {"L*": 64, "a*": 3, "b*": -5, "C*": 5}, "sunlight_absorbed_by_an_opaque_piece_percent": 61, "daylight_through_a_10_nm_film_percent": 44, "width_of_hyperbolic_range_eV": 0.05, "absorption_of_a_small_sphere_in_water_um2_per_um3": {"400 to 700 nm": 11, "700 to 1350 nm": 8.4}, "mean_interband_ε2_from_800_to_2500_nm": 12}, "ground_state": {"method": "r²SCAN+rVV10", "program": "dft", "energy_above_hull_meV_per_atom": 0, "magnetic_order": "none"}, "notes_on_the_results": {"notes": ["The free electrons' plasma energy is 2.56 eV (3.1 along a, 3.1 along b and 0.8 perpendicular to the ab plane). The plasmon is given for light polarised in the direction in which the crystal conducts best. That polarisation's ε₁ first rises through zero at 1.31 eV, but with an ε₂ of 6.4 that is too damped to count as a plasmon. The lowest zero that is sharp, or has little loss, is the plasmon at 10.81 eV.", "Up to 8 eV, the mean ε₂ of the transitions between bands has local peaks of 13 at 4.1 eV and 7.5 at 6.1 eV. For light polarised in the direction in which the crystal conducts best, the ε₂ of the transitions between bands is already over 1 at 0.3 eV, the lowest energy that is looked at, so no onset is given. A clear window, in which it stays under 1 just above the plasmon, is looked for only where the plasmon lies under 5 eV.", "At 633 nm, by axis, ε is 5.9 + 7.7i along b, 6.0 + 7.7i along a and 12 + 13i perpendicular to the ab plane. Depending on the polarisation, the reflectance runs from 31 to 42%, a contrast of 11 points.", "Between 0.5 and 5 eV, a small sphere of it in water absorbs with its most prominent peak at 1.24 eV, where its cross-section for each volume is 13 μm² per μm³ and ε is −2.2 + 6.5i for the polarisation that absorbs most. By 5 eV that cross-section has risen further, to 74. The sphere's plasmon needs ε₁ near −3.5 and a small ε₂.", "From 0.3 eV, the lowest energy that is looked at, to 0.35 eV the crystal is hyperbolic: ε₁ is negative for one polarisation and positive for another, and in both larger in size than ε₂. The loss matters least at 0.30 eV, where ε is −78 + 67i along a and 7.1 + 5.8i perpendicular to the ab plane. Its upper end is set by the negative ε₁, and just beyond it ε is −49 + 49i along a."]}, "run_times": {"this_property": ["r²SCAN+rVV10 single point with independent-particle optics (12 atoms, 180 k-points, 253 bands, k·p interpolation between the k-points): 3.2 min on 16 vCPUs (Intel Xeon)."]}}